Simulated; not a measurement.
{"material": "amorphous Ti₀.₉Sc₀.₁O₁.₉₅ on 4H-SiC", "family": "amorphous insulators on GaN and silicon carbide", "design": {"channel": "4H-SiC", "host": "Ti", "guest": "Sc", "share": 0.1, "nitrogen": 0}, "what": "one periodic stack of amorphous Ti₀.₉Sc₀.₁O₁.₉₅ and 4H-SiC(0001), with two interfaces", "formula": "Sc4Ti31C120H24O80Si120", "method": "Quenched from the melt with the learned potential PET-MAD, and partly relaxed in r²SCAN with the channel's inner planes held. The barriers use this stack's line-up, HSE06 edges for the channel, and dielectric-dependent PBE0 edges for the vibrating glass. The channel is two mirrored halves, whose backs are capped with hydrogen and face each other across a gap.", "check_against_measurements": {"summary": "Barriers for holes were compared with 18 photoemission values from three groups, mostly of simple oxides on GaN. A change of insulator within one group's values was 0.63 eV off, against 1.03 eV for predicting no change, but among the metal oxides alone it was hardly better than predicting no change. Barriers for electrons failed the same check (1.6 eV off, no better than no change), and oxynitrides, the interface's own dipole and the other properties are unchecked.", "properties": {"barrier for holes": {"bar": "missed, with an error in a change of 0.63 eV, where 0.5 was allowed and predicting no change gives 1.03", "least_change_taken_as_resolved": "0.65 eV"}}, "failed": {"barrier for electrons": "an error in a change of 1.63 eV, against a bar of 0.50 and 1.60 for predicting no change"}}, "known_limit": "Against 12 measured cases on GaN and SiC, ten of this method's conduction edges were within about 0.8 eV, as often high as low. MgO's was about 3 eV too low, and that of an oxide of Al and Ti 1.5 eV too high. So a change in the barrier for electrons between insulators was no better than predicting none.", "caveats": ["By our own rule, a cell is partly crystallised if its cations' strongest Bragg peak is over half a perfect crystal's. Glassy ones have 0.15 to 0.4 of it, and some lie between.", "The hybrid's gaps of these glasses can miss those of real films by about 2 eV either way. Silica's is 9.9 eV against a measured 8.9 (Afanas'ev and Stesmans, 2000), and MgO's barriers on GaN are 2.3 eV for holes and 0.1 for electrons, against a measured 1.2 and 2.8 (Supardan and colleagues, 2019)."], "quench_ps": 13.8, "partly_crystallised": false, "strongest_bragg_peak_of_the_cations": 0.307, "barriers_ev": {"electrons": -0.211, "holes": 1.842}, "r2scan_gap_at_one_k_point_ev": 1.543, "largest_force_left_ev_angstrom": 0.106, "structure_from_learned_potential": {"lattice_angstrom": [[9.228, 5.328, 0.0], [-9.228, 5.328, 0.0], [0.0, 0.0, 45.368]], "sites_fractional": [["Si", 0.9994, 0.4992, 0.6044], ["Si", 0.1693, 0.8323, 0.6038], ["Si", 0.9993, 0.9993, 0.602], ["Si", 0.1642, 0.3313, 0.603], ["Si", 0.3343, 0.669, 0.6034], ["Si", 0.3314, 0.1688, 0.6045], ["Si", 0.4964, 0.4987, 0.6039], ["Si", 0.6664, 0.8322, 0.6029], ["Si", 0.4991, 0.0032, 0.6051], ["Si", 0.662, 0.3305, 0.6059], ["Si", 0.8329, 0.6665, 0.6035], ["Si", 0.8358, 0.1687, 0.6041], ["C", 0.1668, 0.6657, 0.5897], ["C", 0.3332, 0.0024, 0.5905], ["C", 0.1655, 0.1657, 0.5894], ["C", 0.3312, 0.5, 0.5901], ["C", 0.501, 0.8367, 0.5903], ["C", 0.4986, 0.3337, 0.5904], ["C", 0.665, 0.6643, 0.5899], ["C", 0.8323, 0.9998, 0.5897], ["C", 0.6674, 0.1671, 0.5913], ["C", 0.8302, 0.498, 0.5911], ["C", 0.001, 0.8327, 0.5901], ["C", 0.9998, 0.3338, 0.5897], ["Si", 0.1667, 0.6663, 0.5485], ["Si", 0.3334, 0.0006, 0.5489], ["Si", 0.1667, 0.1664, 0.5482], ["Si", 0.3327, 0.5, 0.5485], ["Si", 0.5001, 0.8344, 0.5486], ["Si", 0.5, 0.3335, 0.5488], ["Si", 0.6662, 0.6657, 0.5484], ["Si", 0.8329, 0.0001, 0.5483], ["Si", 0.6667, 0.1668, 0.5492], ["Si", 0.8322, 0.4992, 0.5491], ["Si", 0.0004, 0.8331, 0.5484], ["Si", 0.9999, 0.3336, 0.5485], ["C", 0.1667, 0.5, 0.5348], ["C", 0.3333, 0.8333, 0.5348], ["C", 0.1667, 1.0, 0.5348], ["C", 0.3333, 0.3333, 0.5348], ["C", 0.5, 0.6667, 0.5348], ["C", 0.5, 0.1667, 0.5348], ["C", 0.6667, 0.5, 0.5348], ["C", 0.8333, 0.8333, 0.5348], ["C", 0.6667, 1.0, 0.5348], ["C", 0.8333, 0.3333, 0.5348], ["C", 0.0, 0.6667, 0.5348], ["C", 0.0, 0.1667, 0.5348], ["Si", 0.1667, 0.5, 0.493], ["Si", 0.3333, 0.8333, 0.493], ["Si", 0.1667, 1.0, 0.493], ["Si", 0.3333, 0.3333, 0.493], ["Si", 0.5, 0.6667, 0.493], ["Si", 0.5, 0.1667, 0.493], ["Si", 0.6667, 0.5, 0.493], ["Si", 0.8333, 0.8333, 0.493], ["Si", 0.6667, 1.0, 0.493], ["Si", 0.8333, 0.3333, 0.493], ["Si", 0.0, 0.6667, 0.493], ["Si", 0.0, 0.1667, 0.493], ["C", 0.1667, 0.6667, 0.4791], ["C", 0.3333, 0.0, 0.4791], ["C", 0.1667, 0.1667, 0.4791], ["C", 0.3333, 0.5, 0.4791], ["C", 0.5, 0.8333, 0.4791], ["C", 0.5, 0.3333, 0.4791], ["C", 0.6667, 0.6667, 0.4791], ["C", 0.8333, 0.0, 0.4791], ["C", 0.6667, 0.1667, 0.4791], ["C", 0.8333, 0.5, 0.4791], ["C", 0.0, 0.8333, 0.4791], ["C", 0.0, 0.3333, 0.4791], ["Si", 0.1667, 0.6667, 0.4375], ["Si", 0.3333, 0.0, 0.4375], ["Si", 0.1667, 0.1667, 0.4375], ["Si", 0.3333, 0.5, 0.4375], ["Si", 0.5, 0.8333, 0.4375], ["Si", 0.5, 0.3333, 0.4375], ["Si", 0.6667, 0.6667, 0.4375], ["Si", 0.8333, 0.0, 0.4375], ["Si", 0.6667, 0.1667, 0.4375], ["Si", 0.8333, 0.5, 0.4375], ["Si", 0.0, 0.8333, 0.4375], ["Si", 0.0, 0.3333, 0.4375], ["C", 1.0, 0.5, 0.4238], ["C", 0.1667, 0.8333, 0.4238], ["C", 0.0, 0.0, 0.4238], ["C", 0.1667, 0.3333, 0.4238], ["C", 0.3333, 0.6667, 0.4238], ["C", 0.3333, 0.1667, 0.4238], ["C", 0.5, 0.5, 0.4238], ["C", 0.6667, 0.8333, 0.4238], ["C", 0.5, 1.0, 0.4238], ["C", 0.6667, 0.3333, 0.4238], ["C", 0.8333, 0.6667, 0.4238], ["C", 0.8333, 0.1667, 0.4238], ["Si", 1.0, 0.5, 0.382], ["Si", 0.1667, 0.8333, 0.382], ["Si", 0.0, 0.0, 0.382], ["Si", 0.1667, 0.3333, 0.382], ["Si", 0.3333, 0.6667, 0.382], ["Si", 0.3333, 0.1667, 0.382], ["Si", 0.5, 0.5, 0.382], ["Si", 0.6667, 0.8333, 0.382], ["Si", 0.5, 1.0, 0.382], ["Si", 0.6667, 0.3333, 0.382], ["Si", 0.8333, 0.6667, 0.382], ["Si", 0.8333, 0.1667, 0.382], ["C", 0.1667, 0.6667, 0.3681], ["C", 0.3333, 0.0, 0.3681], ["C", 0.1667, 0.1667, 0.3681], ["C", 0.3333, 0.5, 0.3681], ["C", 0.5, 0.8333, 0.3681], ["C", 0.5, 0.3333, 0.3681], ["C", 0.6667, 0.6667, 0.3681], ["C", 0.8333, 0.0, 0.3681], ["C", 0.6667, 0.1667, 0.3681], ["C", 0.8333, 0.5, 0.3681], ["C", 0.0, 0.8333, 0.3681], ["C", 0.0, 0.3333, 0.3681], ["H", 0.1667, 0.6667, 0.3446], ["H", 0.3333, 0.0, 0.3446], ["H", 0.1667, 0.1667, 0.3446], ["H", 0.3333, 0.5, 0.3446], ["H", 0.5, 0.8333, 0.3446], ["H", 0.5, 0.3333, 0.3446], ["H", 0.6667, 0.6667, 0.3446], ["H", 0.8333, 0.0, 0.3446], ["H", 0.6667, 0.1667, 0.3446], ["H", 0.8333, 0.5, 0.3446], ["H", 0.0, 0.8333, 0.3446], ["H", 0.0, 0.3333, 0.3446], ["Si", 0.9989, 0.5065, 0.0001], ["Si", 0.1674, 0.8367, 0.9998], ["Si", 0.9997, 0.0048, 0.0004], ["Si", 0.1655, 0.3396, 0.0004], ["Si", 0.3342, 0.6675, 0.0002], ["Si", 0.3324, 0.1691, 0.0008], ["Si", 0.4977, 0.5022, 1.0], ["Si", 0.6614, 0.8342, 0.9998], ["Si", 0.5025, 0.004, 0.9995], ["Si", 0.6667, 0.34, 0.9971], ["Si", 0.8334, 0.6736, 0.9996], ["Si", 0.8366, 0.1762, 0.9994], ["C", 0.1676, 0.6708, 0.0133], ["C", 0.3344, 0.0022, 0.0135], ["C", 0.1656, 0.1711, 0.0139], ["C", 0.3327, 0.5016, 0.0147], ["C", 0.4988, 0.8365, 0.0141], ["C", 0.5003, 0.336, 0.0129], ["C", 0.6652, 0.6698, 0.0137], ["C", 0.8312, 0.0032, 0.0126], ["C", 0.6676, 0.1731, 0.0126], ["C", 0.8314, 0.5045, 0.0131], ["C", 0.0019, 0.8385, 0.014], ["C", 0.0002, 0.3401, 0.0145], ["Si", 0.1668, 0.6674, 0.0553], ["Si", 0.3335, 1.0, 0.0553], ["Si", 0.1664, 0.1675, 0.0555], ["Si", 0.3332, 0.5001, 0.0557], ["Si", 0.4999, 0.8338, 0.0555], ["Si", 0.5006, 0.3339, 0.055], ["Si", 0.6663, 0.6672, 0.0553], ["Si", 0.8328, 0.0004, 0.055], ["Si", 0.6669, 0.1683, 0.0548], ["Si", 0.8325, 0.5002, 0.055], ["Si", 0.0004, 0.8341, 0.0555], ["Si", 0.9999, 0.3346, 0.0556], ["C", 0.1667, 0.5, 0.0693], ["C", 0.3333, 0.8333, 0.0693], ["C", 0.1667, 1.0, 0.0693], ["C", 0.3333, 0.3333, 0.0693], ["C", 0.5, 0.6667, 0.0693], ["C", 0.5, 0.1667, 0.0693], ["C", 0.6667, 0.5, 0.0693], ["C", 0.8333, 0.8333, 0.0693], ["C", 0.6667, 1.0, 0.0693], ["C", 0.8333, 0.3333, 0.0693], ["C", 0.0, 0.6667, 0.0693], ["C", 0.0, 0.1667, 0.0693], ["Si", 0.1667, 0.5, 0.111], ["Si", 0.3333, 0.8333, 0.111], ["Si", 0.1667, 1.0, 0.111], ["Si", 0.3333, 0.3333, 0.111], ["Si", 0.5, 0.6667, 0.111], ["Si", 0.5, 0.1667, 0.111], ["Si", 0.6667, 0.5, 0.111], ["Si", 0.8333, 0.8333, 0.111], ["Si", 0.6667, 1.0, 0.111], ["Si", 0.8333, 0.3333, 0.111], ["Si", 0.0, 0.6667, 0.111], ["Si", 0.0, 0.1667, 0.111], ["C", 0.1667, 0.6667, 0.1249], ["C", 0.3333, 0.0, 0.1249], ["C", 0.1667, 0.1667, 0.1249], ["C", 0.3333, 0.5, 0.1249], ["C", 0.5, 0.8333, 0.1249], ["C", 0.5, 0.3333, 0.1249], ["C", 0.6667, 0.6667, 0.1249], ["C", 0.8333, 0.0, 0.1249], ["C", 0.6667, 0.1667, 0.1249], ["C", 0.8333, 0.5, 0.1249], ["C", 0.0, 0.8333, 0.1249], ["C", 0.0, 0.3333, 0.1249], ["Si", 0.1667, 0.6667, 0.1665], ["Si", 0.3333, 0.0, 0.1665], ["Si", 0.1667, 0.1667, 0.1665], ["Si", 0.3333, 0.5, 0.1665], ["Si", 0.5, 0.8333, 0.1665], ["Si", 0.5, 0.3333, 0.1665], ["Si", 0.6667, 0.6667, 0.1665], ["Si", 0.8333, 0.0, 0.1665], ["Si", 0.6667, 0.1667, 0.1665], ["Si", 0.8333, 0.5, 0.1665], ["Si", 0.0, 0.8333, 0.1665], ["Si", 0.0, 0.3333, 0.1665], ["C", 1.0, 0.5, 0.1803], ["C", 0.1667, 0.8333, 0.1803], ["C", 0.0, 0.0, 0.1803], ["C", 0.1667, 0.3333, 0.1803], ["C", 0.3333, 0.6667, 0.1803], ["C", 0.3333, 0.1667, 0.1803], ["C", 0.5, 0.5, 0.1803], ["C", 0.6667, 0.8333, 0.1803], ["C", 0.5, 1.0, 0.1803], ["C", 0.6667, 0.3333, 0.1803], ["C", 0.8333, 0.6667, 0.1803], ["C", 0.8333, 0.1667, 0.1803], ["Si", 1.0, 0.5, 0.222], ["Si", 0.1667, 0.8333, 0.222], ["Si", 0.0, 0.0, 0.222], ["Si", 0.1667, 0.3333, 0.222], ["Si", 0.3333, 0.6667, 0.222], ["Si", 0.3333, 0.1667, 0.222], ["Si", 0.5, 0.5, 0.222], ["Si", 0.6667, 0.8333, 0.222], ["Si", 0.5, 1.0, 0.222], ["Si", 0.6667, 0.3333, 0.222], ["Si", 0.8333, 0.6667, 0.222], ["Si", 0.8333, 0.1667, 0.222], ["C", 0.1667, 0.6667, 0.2359], ["C", 0.3333, 0.0, 0.2359], ["C", 0.1667, 0.1667, 0.2359], ["C", 0.3333, 0.5, 0.2359], ["C", 0.5, 0.8333, 0.2359], ["C", 0.5, 0.3333, 0.2359], ["C", 0.6667, 0.6667, 0.2359], ["C", 0.8333, 0.0, 0.2359], ["C", 0.6667, 0.1667, 0.2359], ["C", 0.8333, 0.5, 0.2359], ["C", 0.0, 0.8333, 0.2359], ["C", 0.0, 0.3333, 0.2359], ["H", 0.1667, 0.6667, 0.2595], ["H", 0.3333, 0.0, 0.2595], ["H", 0.1667, 0.1667, 0.2595], ["H", 0.3333, 0.5, 0.2595], ["H", 0.5, 0.8333, 0.2595], ["H", 0.5, 0.3333, 0.2595], ["H", 0.6667, 0.6667, 0.2595], ["H", 0.8333, 0.0, 0.2595], ["H", 0.6667, 0.1667, 0.2595], ["H", 0.8333, 0.5, 0.2595], ["H", 0.0, 0.8333, 0.2595], ["H", 0.0, 0.3333, 0.2595], ["O", 0.3716, 0.5378, 0.9044], ["O", 0.4901, 0.812, 0.686], ["O", 0.1185, 0.3636, 0.7415], ["O", 0.377, 0.1509, 0.8128], ["O", 0.6018, 0.0726, 0.8999], ["Ti", 0.0987, 0.1586, 0.7412], ["O", 0.8204, 0.306, 0.9137], ["O", 0.0202, 0.9392, 0.8575], ["O", 0.1947, 0.2121, 0.776], ["O", 0.6397, 0.6821, 0.9157], ["Ti", 0.5129, 0.1845, 0.6713], ["O", 0.1404, 0.2241, 0.6912], ["Ti", 0.8362, 0.1545, 0.8947], ["O", 0.6723, 0.712, 0.6873], ["O", 0.3145, 0.1507, 0.9651], ["O", 0.7961, 0.1901, 0.7789], ["O", 0.0, 0.5151, 0.9638], ["O", 0.6656, 0.3528, 0.9608], ["Ti", 0.4969, 0.0077, 0.8649], ["O", 0.0917, 0.7612, 0.7423], ["O", 0.1754, 0.0471, 0.7279], ["O", 0.0156, 0.8494, 0.9183], ["O", 0.1826, 0.7218, 0.6895], ["O", 0.7737, 0.0065, 0.8608], ["O", 0.3146, 0.6469, 0.7992], ["Ti", 0.906, 0.5777, 0.7417], ["O", 0.4502, 0.7946, 0.9163], ["Ti", 0.3355, 0.8393, 0.6675], ["O", 0.4898, 0.5066, 0.9641], ["O", 0.9254, 0.2719, 0.8595], ["Ti", 0.1092, 0.3784, 0.8439], ["O", 0.8527, 0.9942, 0.685], ["Ti", 0.5015, 0.6689, 0.6649], ["O", 0.997, 0.5012, 0.6397], ["O", 0.4462, 0.5178, 0.7434], ["O", 0.4855, 0.0077, 0.6412], ["O", 0.671, 0.7856, 0.7491], ["O", 0.1635, 0.8404, 0.9626], ["Ti", 0.3204, 0.2807, 0.8065], ["O", 0.158, 0.3085, 0.639], ["O", 0.6378, 0.7418, 0.802], ["O", 0.6475, 0.8269, 0.963], ["Ti", 0.6018, 0.5984, 0.7715], ["O", 0.0043, 0.0049, 0.9634], ["Sc", 0.6757, 0.8873, 0.7123], ["Ti", 0.1531, 0.9344, 0.883], ["O", 0.8457, 0.6839, 0.6399], ["O", 0.3089, 0.6823, 0.7396], ["O", 0.8558, 0.2001, 0.9639], ["O", 0.0008, 0.8395, 0.6859], ["Ti", 0.3, 0.5182, 0.7272], ["O", 0.5989, 0.4218, 0.8934], ["O", 0.8608, 0.1745, 0.64], ["Ti", 0.0115, 0.3461, 0.9411], ["Ti", 0.2281, 0.7131, 0.7723], ["Ti", 0.4704, 0.7177, 0.8238], ["O", 0.3324, 0.1854, 0.6405], ["O", 0.3226, 0.993, 0.8629], ["Ti", 0.5738, 0.5759, 0.8808], ["O", 0.8591, 0.9969, 0.8084], ["O", 0.35, 0.5101, 0.687], ["O", 0.6692, 0.8144, 0.6388], ["Sc", 0.9923, 0.6408, 0.6671], ["O", 0.1176, 0.5374, 0.9181], ["O", 0.6004, 0.1281, 0.8344], ["O", 0.8403, 0.6926, 0.9643], ["O", 0.4444, 0.2984, 0.6887], ["O", 0.4836, 0.4461, 0.7954], ["O", 0.3565, 0.6879, 0.6395], ["O", 0.8736, 0.5725, 0.9154], ["O", 0.9146, 0.0516, 0.748], ["Ti", 0.3181, 0.3245, 0.6688], ["O", 0.1764, 0.8189, 0.6394], ["Ti", 0.7217, 0.9379, 0.7762], ["O", 0.1842, 0.7744, 0.8992], ["O", 0.2203, 0.2984, 0.8385], ["Ti", 0.0481, 0.6745, 0.9314], ["Ti", 0.7152, 0.398, 0.9212], ["O", 0.0156, 0.2354, 0.9111], ["Ti", 0.9914, 0.1488, 0.662], ["O", 0.6465, 0.0087, 0.7401], ["Sc", 0.8035, 0.1493, 0.824], ["Ti", 0.1593, 0.8916, 0.7113], ["Ti", 0.1656, 0.0122, 0.9437], ["Ti", 0.2692, 0.647, 0.8937], ["O", 0.7557, 0.5805, 0.7606], ["O", 0.1931, 0.5618, 0.8589], ["O", 0.4645, 0.5815, 0.8482], ["Ti", 0.4646, 0.6272, 0.9389], ["O", 0.3087, 0.8978, 0.7847], ["O", 0.9893, 0.9998, 0.6388], ["O", 0.5345, 0.1762, 0.7642], ["O", 0.1535, 0.3477, 0.9644], ["O", 0.3443, 0.6596, 0.9648], ["O", 0.4768, 0.5001, 0.6402], ["Sc", 0.8235, 0.8298, 0.9361], ["Ti", 0.8414, 0.8251, 0.6668], ["O", 0.3452, 0.9932, 0.6889], ["O", 0.5763, 0.9405, 0.7979], ["Ti", 0.4688, 0.0629, 0.797], ["O", 0.7753, 0.9876, 0.9187], ["O", 0.0335, 0.5512, 0.7744], ["Ti", 0.9764, 0.356, 0.769], ["O", 0.0226, 0.3418, 0.808], ["O", 0.6391, 0.3099, 0.6415], ["O", 0.5137, 0.0035, 0.9635], ["O", 0.6298, 0.1954, 0.7004], ["O", 0.8515, 0.372, 0.7403], ["Ti", 0.5923, 0.9543, 0.9325], ["O", 0.8764, 0.5681, 0.7038], ["Ti", 0.6752, 0.1913, 0.7406], ["O", 0.4506, 0.826, 0.8544], ["O", 0.7363, 0.7131, 0.8606], ["O", 0.2339, 0.0886, 0.9079], ["Ti", 0.8407, 0.8943, 0.8448]]}, "structure_after_r2scan": {"lattice_angstrom": [[9.228, 5.328, 0.0], [-9.228, 5.328, 0.0], [0.0, 0.0, 45.368]], "sites_fractional": [["Si", 0.9989, 0.4945, 0.6041], ["Si", 0.1678, 0.8274, 0.6042], ["Si", 0.9986, 0.9952, 0.6021], ["Si", 0.1631, 0.3272, 0.6032], ["Si", 0.3335, 0.6652, 0.6033], ["Si", 0.331, 0.1645, 0.6044], ["Si", 0.4958, 0.4946, 0.6038], ["Si", 0.6659, 0.8284, 0.6031], ["Si", 0.4977, 0.9987, 0.6055], ["Si", 0.6614, 0.326, 0.6063], ["Si", 0.8321, 0.6621, 0.6034], ["Si", 0.8351, 0.1643, 0.6042], ["C", 0.1661, 0.6621, 0.5898], ["C", 0.332, 0.9981, 0.5908], ["C", 0.165, 0.1622, 0.5896], ["C", 0.3304, 0.4963, 0.5903], ["C", 0.5006, 0.8334, 0.5906], ["C", 0.4985, 0.3301, 0.5906], ["C", 0.6645, 0.6611, 0.59], ["C", 0.8318, 0.9963, 0.5899], ["C", 0.6665, 0.1632, 0.5917], ["C", 0.8295, 0.494, 0.5913], ["C", 0.0004, 0.8292, 0.5904], ["C", 0.999, 0.3296, 0.5897], ["Si", 0.1667, 0.6658, 0.5485], ["Si", 0.3331, 0.9998, 0.549], ["Si", 0.1666, 0.1658, 0.5482], ["Si", 0.3323, 0.4993, 0.5485], ["Si", 0.5002, 0.8341, 0.5487], ["Si", 0.5001, 0.3329, 0.5489], ["Si", 0.6661, 0.6651, 0.5485], ["Si", 0.8327, 0.9995, 0.5483], ["Si", 0.6666, 0.166, 0.5493], ["Si", 0.8319, 0.4983, 0.5491], ["Si", 0.0005, 0.8326, 0.5485], ["Si", 0.9999, 0.3328, 0.5484], ["C", 0.1667, 0.5, 0.5348], ["C", 0.3333, 0.8333, 0.5348], ["C", 0.1667, 1.0, 0.5348], ["C", 0.3333, 0.3333, 0.5348], ["C", 0.5, 0.6667, 0.5348], ["C", 0.5, 0.1667, 0.5348], ["C", 0.6667, 0.5, 0.5348], ["C", 0.8333, 0.8333, 0.5348], ["C", 0.6667, 1.0, 0.5348], ["C", 0.8333, 0.3333, 0.5348], ["C", 0.0, 0.6667, 0.5348], ["C", 0.0, 0.1667, 0.5348], ["Si", 0.1667, 0.5, 0.493], ["Si", 0.3333, 0.8333, 0.493], ["Si", 0.1667, 1.0, 0.493], ["Si", 0.3333, 0.3333, 0.493], ["Si", 0.5, 0.6667, 0.493], ["Si", 0.5, 0.1667, 0.493], ["Si", 0.6667, 0.5, 0.493], ["Si", 0.8333, 0.8333, 0.493], ["Si", 0.6667, 1.0, 0.493], ["Si", 0.8333, 0.3333, 0.493], ["Si", 0.0, 0.6667, 0.493], ["Si", 0.0, 0.1667, 0.493], ["C", 0.1667, 0.6667, 0.4791], ["C", 0.3333, 0.0, 0.4791], ["C", 0.1667, 0.1667, 0.4791], ["C", 0.3333, 0.5, 0.4791], ["C", 0.5, 0.8333, 0.4791], ["C", 0.5, 0.3333, 0.4791], ["C", 0.6667, 0.6667, 0.4791], ["C", 0.8333, 0.0, 0.4791], ["C", 0.6667, 0.1667, 0.4791], ["C", 0.8333, 0.5, 0.4791], ["C", 0.0, 0.8333, 0.4791], ["C", 0.0, 0.3333, 0.4791], ["Si", 0.1667, 0.6667, 0.4375], ["Si", 0.3333, 0.0, 0.4375], ["Si", 0.1667, 0.1667, 0.4375], ["Si", 0.3333, 0.5, 0.4375], ["Si", 0.5, 0.8333, 0.4375], ["Si", 0.5, 0.3333, 0.4375], ["Si", 0.6667, 0.6667, 0.4375], ["Si", 0.8333, 0.0, 0.4375], ["Si", 0.6667, 0.1667, 0.4375], ["Si", 0.8333, 0.5, 0.4375], ["Si", 0.0, 0.8333, 0.4375], ["Si", 0.0, 0.3333, 0.4375], ["C", 1.0, 0.5, 0.4238], ["C", 0.1667, 0.8333, 0.4238], ["C", 0.0, 0.0, 0.4238], ["C", 0.1667, 0.3333, 0.4238], ["C", 0.3333, 0.6667, 0.4238], ["C", 0.3333, 0.1667, 0.4238], ["C", 0.5, 0.5, 0.4238], ["C", 0.6667, 0.8333, 0.4238], ["C", 0.5, 1.0, 0.4238], ["C", 0.6667, 0.3333, 0.4238], ["C", 0.8333, 0.6667, 0.4238], ["C", 0.8333, 0.1667, 0.4238], ["Si", 1.0, 0.5, 0.382], ["Si", 0.1667, 0.8333, 0.382], ["Si", 0.0, 0.0, 0.382], ["Si", 0.1667, 0.3333, 0.382], ["Si", 0.3333, 0.6667, 0.382], ["Si", 0.3333, 0.1667, 0.382], ["Si", 0.5, 0.5, 0.382], ["Si", 0.6667, 0.8333, 0.382], ["Si", 0.5, 1.0, 0.382], ["Si", 0.6667, 0.3333, 0.382], ["Si", 0.8333, 0.6667, 0.382], ["Si", 0.8333, 0.1667, 0.382], ["C", 0.1667, 0.6667, 0.3681], ["C", 0.3333, 0.0, 0.3681], ["C", 0.1667, 0.1667, 0.3681], ["C", 0.3333, 0.5, 0.3681], ["C", 0.5, 0.8333, 0.3681], ["C", 0.5, 0.3333, 0.3681], ["C", 0.6667, 0.6667, 0.3681], ["C", 0.8333, 0.0, 0.3681], ["C", 0.6667, 0.1667, 0.3681], ["C", 0.8333, 0.5, 0.3681], ["C", 0.0, 0.8333, 0.3681], ["C", 0.0, 0.3333, 0.3681], ["H", 0.1667, 0.6667, 0.3446], ["H", 0.3333, 0.0, 0.3446], ["H", 0.1667, 0.1667, 0.3446], ["H", 0.3333, 0.5, 0.3446], ["H", 0.5, 0.8333, 0.3446], ["H", 0.5, 0.3333, 0.3446], ["H", 0.6667, 0.6667, 0.3446], ["H", 0.8333, 0.0, 0.3446], ["H", 0.6667, 0.1667, 0.3446], ["H", 0.8333, 0.5, 0.3446], ["H", 0.0, 0.8333, 0.3446], ["H", 0.0, 0.3333, 0.3446], ["Si", 0.9996, 0.5055, 0.0006], ["Si", 0.1683, 0.8358, 0.0002], ["Si", 0.0016, 0.0039, 0.0003], ["Si", 0.1666, 0.339, 0.0009], ["Si", 0.3353, 0.6672, 0.0007], ["Si", 0.3329, 0.1682, 0.0008], ["Si", 0.499, 0.5021, 0.0005], ["Si", 0.6627, 0.8337, 0.9999], ["Si", 0.5045, 0.0039, 0.9995], ["Si", 0.6681, 0.339, 0.9977], ["Si", 0.8341, 0.6729, 0.9998], ["Si", 0.8382, 0.1759, 0.9997], ["C", 0.1685, 0.6701, 0.0135], ["C", 0.3359, 0.0019, 0.0134], ["C", 0.1667, 0.1706, 0.0139], ["C", 0.3338, 0.5013, 0.0149], ["C", 0.5001, 0.8363, 0.0141], ["C", 0.5009, 0.3353, 0.0128], ["C", 0.6662, 0.6695, 0.0139], ["C", 0.8328, 0.0028, 0.0124], ["C", 0.669, 0.1726, 0.0128], ["C", 0.8324, 0.5042, 0.0132], ["C", 0.0027, 0.8377, 0.0141], ["C", 0.0014, 0.3395, 0.0148], ["Si", 0.167, 0.6672, 0.0554], ["Si", 0.3338, 0.9998, 0.0553], ["Si", 0.1665, 0.1673, 0.0555], ["Si", 0.3333, 0.5, 0.0558], ["Si", 0.5001, 0.8338, 0.0555], ["Si", 0.5005, 0.3336, 0.055], ["Si", 0.6664, 0.6671, 0.0554], ["Si", 0.833, 0.0002, 0.055], ["Si", 0.6672, 0.1682, 0.0548], ["Si", 0.8326, 0.5002, 0.055], ["Si", 0.0005, 0.834, 0.0555], ["Si", 0.0, 0.3345, 0.0558], ["C", 0.1667, 0.5, 0.0693], ["C", 0.3333, 0.8333, 0.0693], ["C", 0.1667, 1.0, 0.0693], ["C", 0.3333, 0.3333, 0.0693], ["C", 0.5, 0.6667, 0.0693], ["C", 0.5, 0.1667, 0.0693], ["C", 0.6667, 0.5, 0.0693], ["C", 0.8333, 0.8333, 0.0693], ["C", 0.6667, 1.0, 0.0693], ["C", 0.8333, 0.3333, 0.0693], ["C", 0.0, 0.6667, 0.0693], ["C", 0.0, 0.1667, 0.0693], ["Si", 0.1667, 0.5, 0.111], ["Si", 0.3333, 0.8333, 0.111], ["Si", 0.1667, 1.0, 0.111], ["Si", 0.3333, 0.3333, 0.111], ["Si", 0.5, 0.6667, 0.111], ["Si", 0.5, 0.1667, 0.111], ["Si", 0.6667, 0.5, 0.111], ["Si", 0.8333, 0.8333, 0.111], ["Si", 0.6667, 1.0, 0.111], ["Si", 0.8333, 0.3333, 0.111], ["Si", 0.0, 0.6667, 0.111], ["Si", 0.0, 0.1667, 0.111], ["C", 0.1667, 0.6667, 0.1249], ["C", 0.3333, 0.0, 0.1249], ["C", 0.1667, 0.1667, 0.1249], ["C", 0.3333, 0.5, 0.1249], ["C", 0.5, 0.8333, 0.1249], ["C", 0.5, 0.3333, 0.1249], ["C", 0.6667, 0.6667, 0.1249], ["C", 0.8333, 0.0, 0.1249], ["C", 0.6667, 0.1667, 0.1249], ["C", 0.8333, 0.5, 0.1249], ["C", 0.0, 0.8333, 0.1249], ["C", 0.0, 0.3333, 0.1249], ["Si", 0.1667, 0.6667, 0.1665], ["Si", 0.3333, 0.0, 0.1665], ["Si", 0.1667, 0.1667, 0.1665], ["Si", 0.3333, 0.5, 0.1665], ["Si", 0.5, 0.8333, 0.1665], ["Si", 0.5, 0.3333, 0.1665], ["Si", 0.6667, 0.6667, 0.1665], ["Si", 0.8333, 0.0, 0.1665], ["Si", 0.6667, 0.1667, 0.1665], ["Si", 0.8333, 0.5, 0.1665], ["Si", 0.0, 0.8333, 0.1665], ["Si", 0.0, 0.3333, 0.1665], ["C", 1.0, 0.5, 0.1803], ["C", 0.1667, 0.8333, 0.1803], ["C", 0.0, 0.0, 0.1803], ["C", 0.1667, 0.3333, 0.1803], ["C", 0.3333, 0.6667, 0.1803], ["C", 0.3333, 0.1667, 0.1803], ["C", 0.5, 0.5, 0.1803], ["C", 0.6667, 0.8333, 0.1803], ["C", 0.5, 1.0, 0.1803], ["C", 0.6667, 0.3333, 0.1803], ["C", 0.8333, 0.6667, 0.1803], ["C", 0.8333, 0.1667, 0.1803], ["Si", 1.0, 0.5, 0.222], ["Si", 0.1667, 0.8333, 0.222], ["Si", 0.0, 0.0, 0.222], ["Si", 0.1667, 0.3333, 0.222], ["Si", 0.3333, 0.6667, 0.222], ["Si", 0.3333, 0.1667, 0.222], ["Si", 0.5, 0.5, 0.222], ["Si", 0.6667, 0.8333, 0.222], ["Si", 0.5, 1.0, 0.222], ["Si", 0.6667, 0.3333, 0.222], ["Si", 0.8333, 0.6667, 0.222], ["Si", 0.8333, 0.1667, 0.222], ["C", 0.1667, 0.6667, 0.2359], ["C", 0.3333, 0.0, 0.2359], ["C", 0.1667, 0.1667, 0.2359], ["C", 0.3333, 0.5, 0.2359], ["C", 0.5, 0.8333, 0.2359], ["C", 0.5, 0.3333, 0.2359], ["C", 0.6667, 0.6667, 0.2359], ["C", 0.8333, 0.0, 0.2359], ["C", 0.6667, 0.1667, 0.2359], ["C", 0.8333, 0.5, 0.2359], ["C", 0.0, 0.8333, 0.2359], ["C", 0.0, 0.3333, 0.2359], ["H", 0.1667, 0.6667, 0.2595], ["H", 0.3333, 0.0, 0.2595], ["H", 0.1667, 0.1667, 0.2595], ["H", 0.3333, 0.5, 0.2595], ["H", 0.5, 0.8333, 0.2595], ["H", 0.5, 0.3333, 0.2595], ["H", 0.6667, 0.6667, 0.2595], ["H", 0.8333, 0.0, 0.2595], ["H", 0.6667, 0.1667, 0.2595], ["H", 0.8333, 0.5, 0.2595], ["H", 0.0, 0.8333, 0.2595], ["H", 0.0, 0.3333, 0.2595], ["O", 0.3813, 0.5406, 0.9052], ["O", 0.484, 0.7989, 0.6874], ["O", 0.1309, 0.3729, 0.7371], ["O", 0.3483, 0.1227, 0.8141], ["O", 0.6038, 0.0712, 0.8981], ["Ti", 0.1166, 0.1711, 0.7353], ["O", 0.8243, 0.3028, 0.9136], ["O", 0.0201, 0.9277, 0.8574], ["O", 0.216, 0.2203, 0.7699], ["O", 0.6454, 0.6823, 0.9157], ["Ti", 0.5063, 0.1711, 0.6705], ["O", 0.1473, 0.2154, 0.6907], ["Ti", 0.8508, 0.1622, 0.893], ["O", 0.6713, 0.7036, 0.6873], ["O", 0.3144, 0.1478, 0.965], ["O", 0.744, 0.1262, 0.7792], ["O", 0.0011, 0.5127, 0.9643], ["O", 0.6694, 0.3502, 0.9612], ["Ti", 0.4927, 0.9799, 0.8649], ["O", 0.0774, 0.7325, 0.7429], ["O", 0.1405, 0.0137, 0.7288], ["O", 0.0173, 0.8458, 0.9181], ["O", 0.1777, 0.7025, 0.6901], ["O", 0.784, 0.0076, 0.8618], ["O", 0.249, 0.5722, 0.8055], ["Ti", 0.8949, 0.5424, 0.7414], ["O", 0.4554, 0.798, 0.917], ["Ti", 0.3271, 0.8275, 0.6677], ["O", 0.4939, 0.5089, 0.9645], ["O", 0.9336, 0.2753, 0.856], ["Ti", 0.1104, 0.3878, 0.8348], ["O", 0.858, 0.9873, 0.6862], ["Ti", 0.5, 0.6646, 0.6643], ["O", 0.9968, 0.4899, 0.6394], ["O", 0.4433, 0.5099, 0.7427], ["O", 0.4815, 0.0003, 0.642], ["O", 0.6883, 0.7826, 0.7501], ["O", 0.1644, 0.8377, 0.9628], ["Ti", 0.3196, 0.2676, 0.8035], ["O", 0.156, 0.3019, 0.6393], ["O", 0.5847, 0.6969, 0.7992], ["O", 0.6493, 0.8246, 0.963], ["Ti", 0.5944, 0.5757, 0.7695], ["O", 0.0083, 0.0021, 0.9633], ["Sc", 0.6774, 0.8728, 0.7126], ["Ti", 0.1532, 0.9222, 0.8829], ["O", 0.8427, 0.6737, 0.6399], ["O", 0.3123, 0.681, 0.745], ["O", 0.8597, 0.2015, 0.9642], ["O", 0.9873, 0.8126, 0.687], ["Ti", 0.3033, 0.5269, 0.7261], ["O", 0.5986, 0.4182, 0.8948], ["O", 0.8587, 0.1644, 0.6403], ["Ti", 0.0165, 0.3457, 0.9415], ["Ti", 0.1957, 0.671, 0.775], ["Ti", 0.4311, 0.6723, 0.8249], ["O", 0.3333, 0.178, 0.6406], ["O", 0.3213, 0.9691, 0.8619], ["Ti", 0.5659, 0.5651, 0.8825], ["O", 0.8107, 0.9538, 0.8086], ["O", 0.3524, 0.5044, 0.6864], ["O", 0.6687, 0.8104, 0.6391], ["Sc", 0.9852, 0.6219, 0.667], ["O", 0.1252, 0.5367, 0.9199], ["O", 0.5805, 0.0834, 0.8319], ["O", 0.8401, 0.6919, 0.9644], ["O", 0.4431, 0.2888, 0.6891], ["O", 0.4942, 0.4182, 0.7938], ["O", 0.3548, 0.6822, 0.6396], ["O", 0.8753, 0.5675, 0.9161], ["O", 0.9341, 0.1171, 0.7449], ["Ti", 0.3253, 0.3223, 0.6676], ["O", 0.1724, 0.8098, 0.64], ["Ti", 0.6606, 0.8953, 0.7787], ["O", 0.1837, 0.7659, 0.8996], ["O", 0.2087, 0.2959, 0.8322], ["Ti", 0.0513, 0.669, 0.932], ["Ti", 0.7179, 0.3937, 0.9219], ["O", 0.0235, 0.2373, 0.9108], ["Ti", 0.9901, 0.1417, 0.6619], ["O", 0.6041, 0.96, 0.7404], ["Sc", 0.7985, 0.1347, 0.8235], ["Ti", 0.1459, 0.8661, 0.7126], ["Ti", 0.1695, 0.0088, 0.9433], ["Ti", 0.2742, 0.6404, 0.8934], ["O", 0.7528, 0.5613, 0.7593], ["O", 0.1855, 0.5397, 0.8615], ["O", 0.4528, 0.5501, 0.8485], ["Ti", 0.474, 0.6346, 0.9405], ["O", 0.2421, 0.8419, 0.7933], ["O", 0.9886, 0.9924, 0.6392], ["O", 0.4752, 0.104, 0.7644], ["O", 0.1563, 0.347, 0.9649], ["O", 0.3471, 0.6591, 0.9651], ["O", 0.4769, 0.4927, 0.6402], ["Sc", 0.828, 0.831, 0.9362], ["Ti", 0.84, 0.8156, 0.6663], ["O", 0.3284, 0.9762, 0.6893], ["O", 0.4941, 0.8639, 0.7975], ["Ti", 0.4146, 0.0077, 0.7995], ["O", 0.7816, 0.994, 0.919], ["O", 0.0161, 0.5053, 0.7695], ["Ti", 0.9412, 0.2874, 0.7628], ["O", 0.9868, 0.2961, 0.8019], ["O", 0.6377, 0.3018, 0.6422], ["O", 0.5194, 0.0051, 0.9635], ["O", 0.6068, 0.1617, 0.7012], ["O", 0.8076, 0.3221, 0.7428], ["Ti", 0.5987, 0.9616, 0.9317], ["O", 0.8755, 0.5276, 0.7031], ["Ti", 0.6289, 0.1411, 0.7421], ["O", 0.4364, 0.7886, 0.8574], ["O", 0.7249, 0.7077, 0.86], ["O", 0.2407, 0.0783, 0.907], ["Ti", 0.8385, 0.8845, 0.846]]}, "definitions": "The barrier for holes is the channel's valence edge less the insulator's, and that for electrons is the insulator's conduction edge less the channel's. By our own rule, the glass's valence edge passes over one filled level for every 20 anions, which in oxides usually puts it 0.2 to 0.7 eV under the highest, and with nitrogen can put it further. Its conduction edge passes over up to as many empty levels that are spread over fewer than ten atoms.", "run_times": ["r²SCAN and HSE06 on the channel's crystal (8 atoms): 8 s on 16 vCPUs (Intel Xeon).", "melt, quench and vibrations of the glass with PET-MAD, 6 runs (106 atoms): 1,578 to 1,669 s each on 4 vCPUs (AMD EPYC).", "r²SCAN relaxation of the glass in the DFT code, 6 runs (106 atoms): 140 to 824 s each on 16 vCPUs (AMD EPYC, Intel Xeon).", "levels of the glass in the DFT code, once with HSE06 and twice with dielectric-dependent PBE0, 6 runs (106 atoms): 296 to 1,146 s each on 16 vCPUs (AMD EPYC, Intel Xeon).", "melt and quench of the insulator on the channel with PET-MAD, 10 runs (283 atoms): 790 to 1,764 s each on 16 vCPUs (AMD EPYC, Intel Xeon).", "r²SCAN relaxation of the stack in the DFT code, 10 runs (379 atoms): 223 to 620 s each on 16 vCPUs (AMD EPYC, Intel Xeon)."]}